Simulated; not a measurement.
{"formula": "Ac6US12", "space_group": "R-3", "property": "Bader charges", "method": {"name": "r²SCAN+rVV10, with Bader's analysis of the density", "program": "our DFT code", "known_error": "In our tests on over 100 crystals, our DFT code's and VASP's mean charges of an element differed by 0.01 e in the median, and by about 0.3 e at most, in perchlorates, where our DFT code's match a calculation with all the electrons."}, "notes": ["Sites are numbered by element in the order of the structure's list, and are given only where an element's atoms differ by 0.05 e or more.", "A Bader charge is not an oxidation state: in a salt it's usually smaller, and in an alloy it also counts how the atoms share the space.", "Our own script averages the atoms' charges, and gives any maximum of the density on a bond between two like atoms of a non-metal or metalloid to those atoms.", "The values leave out spin–orbit coupling.", "The remaining notes are on the crystal's structure and ground state.", "With spin–orbit coupling a gap in r²SCAN+rVV10 is usually too narrow, so it needn't be nearer the real one than the gap without."], "caution": "The crystal's structure or ground state is in some doubt; see the notes after the results.", "structure": {"cell": {"a": 12.677, "c": 12.161}, "sites": [["Ac", "18f", 0.048, 0.265, 0.641], ["U", "3a", 0, 0, 0], ["S", "18f", 0.0359, 0.2229, 0.4001], ["S", "18f", 0.0527, 0.1919, 0.8876]], "relaxed_in": "r²SCAN+rVV10", "starting_structure": "a calculated one from the Alexandria database"}, "values": {"mean_charges_e": {"Ac": 2.1, "U": 2.23, "S": -1.24}, "charges_of_unlike_sites_e": {"S1": -1.36, "S2": -1.11}, "mean_basin_volumes_Å3": {"Ac": 25.0, "U": 17.7, "S": 33.0}}, "ground_state": {"method": "r²SCAN+rVV10", "program": "our DFT code", "energy_above_hull_meV_per_atom": 82, "magnetic_order": "none"}, "notes_on_the_results": {"notes": ["The remaining notes are on the crystal's structure and ground state.", "At its size, the gap in r²SCAN+rVV10 is typically 20 to 40% too narrow, by our tests, and can be under half the real one."]}, "run_times": {"this_property": ["Our DFT code, r²SCAN+rVV10 single point with Bader charges (19 atoms, 81 k-points): 17 s on 16 vCPUs (AMD EPYC)."]}}